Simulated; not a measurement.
{"formula": "Ca6Al7O16", "space_group": "I-43d", "property": "a calculation that gave no result", "of": {"calculation": "a search for hops corrected by DFT", "settings": {"ion": "O", "by": "interstitial", "directions": 1}}, "method": {"name": "a search for hops corrected by DFT, for the crystal as relaxed in r²SCAN", "program": "UPET 0.3.1, and the DFT code"}, "structure": {"cell": {"a": 11.996}, "sites": [["Ca", "24d", 0.1119, 0, 0.25], ["Al", "12a", 0.375, 0, 0.25], ["Al", "16c", 0.233, 0.233, 0.233], ["O", "16c", 0.0661, 0.0661, 0.0661], ["O", "48e", 0.0353, 0.0558, 0.65]], "relaxed_in": "r²SCAN", "starting_structure": "a calculated one from the Materials Project"}, "ground_state": {"method": "r²SCAN", "program": "dft", "energy_above_hull_meV_per_atom": 0, "magnetic_order": "none"}, "notes_on_the_results": {"notes": ["No barrier is given for interstitial O, since one candidate hop's saddle wasn't reached or wasn't sought, and the learned potential's rough energy halfway along it, 0.65 eV in this supercell, leaves open that this hop gives a lower path, once 0.22 eV is allowed for that energy's error. The search ran in the learned potential PET-MAD, in a supercell of 58 atoms that repeats every 10.4 Å, with the crystal's lattice held. The interstitial is neutral, since the crystal is a metal. As the potential relaxes it in this supercell, without DFT, the interstitial can rest in several forms. Form A is at (0.19, 0.11, 0.50), with 1 Al at 1.79 Å and 2 Ca at 2.31 to 2.42 Å. Form B, which is 0.29 eV higher, is at (0.09, 0.37, 0.26), with 2 Al at 1.97 to 2.07 Å, 2 Ca at 2.35 to 2.44 Å and 4 O at 2.43 to 2.69 Å. Form C, which is 0.49 eV higher, is a pair of O atoms 2.60 Å apart that share one O1 site. Form D, which is 0.50 eV higher, is at (0.06, 0.57, 0.16), with 2 Al at 1.91 to 2.04 Å, 1 Ca at 2.22 Å and 3 O at 2.36 to 2.68 Å. In r²SCAN, form A is the lowest, and form B is 0.35 eV higher, form C is 0.44 eV higher and form D is 0.55 eV higher. Energies are counted from the interstitial's lowest form, and the potential's values, in the same supercell, are in brackets. Those values, all of the potential's other figures below and the lengths of the hops come from structures that the potential relaxed and DFT didn't. The interstitial's hops calculated in r²SCAN are one from form A to form D, of 1.07 Å, with its saddle at 0.20 eV (0.17); one from form A to form A, of 1.48 Å along ⟨100⟩, at 0.20 eV (0.17); one from form A to form C, in which 2 atoms move together, by 1.41 and 1.19 Å, at 0.44 eV (0.51); one from form A to form C, in which 2 atoms move together, by 1.93 and 1.41 Å, at 0.44 eV (0.51); one from form C to form D, in which 2 atoms move together, by 1.41 and 1.35 Å, at 0.44 eV (0.51); one from form A to form C, in which 2 atoms move together, by 1.47 and 1.37 Å, at 0.46 eV (0.52); one from form B to form C, in which 2 atoms move together, by 1.59 and 1.47 Å, at 0.47 eV (0.51); one from form B to form C, in which 2 atoms move together, by 1.94 and 1.47 Å, at 0.47 eV (0.51); one from form A to form C, in which 2 atoms move together, by 1.97 and 1.47 Å, at 0.47 eV (0.52); one from form A to form C, in which 2 atoms move together, by 2.50 and 1.47 Å, at 0.47 eV (0.51); one from form C to form C, of 2.22 Å along ⟨211⟩, at 0.47 eV (0.53). The potential's own energies, on structures that it relaxed and DFT didn't, give 0.51 eV in this supercell. Taken as they stand, DFT's give a path in all three directions at 0.46 eV. That figure is at best an upper limit, and doesn't count as a value. The potential's own figures are also in doubt, since the interstitial's forms shift against each other by 0.32 eV between supercells of 58 and 232 atoms. Within one search, any second potential only recalculates the energies, with no atom moved, and its figures aren't given here.", "The remaining notes are on the crystal's structure and ground state.", "The ground state's Fermi level lies about 0.9 eV above a gap of about 4.0 eV, with 2 electrons between them for every 58 atoms."]}, "run_times": {"this_calculation": ["The learned potential PET-MAD, relaxations and nudged elastic bands for an interstitial's hops, then single points of the smaller cell in PET-OMat (59 atoms, at least 18 paths, minima and saddles relaxed again with 233 atoms): 52 min on 16 vCPUs (AMD EPYC).", "The learned potential PET-MAD, finite-difference Hessian to precondition DFT's steps, 15 runs (59 atoms): 33 to 44 s each on 4 vCPUs, summing to 9.2 min.", "r²SCAN single point, 30 runs (59 atoms, 4×4×4 k-mesh): 35 s to 3.0 min each on 16 vCPUs, summing to 49 min.", "Together these used 28 vCPU-hours."]}}